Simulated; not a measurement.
{"formula": "RbClO3", "space_group": "R3m", "property": "the electronic and static permittivities, Born charges and optical vibrations at Γ", "method": {"name": "the dielectric response, starting from the crystal as relaxed in revPBE+D3", "program": "our DFT code", "run_in": "revPBE+D3", "as_run": ["Our DFT code calculated the response to a field and the vibrations at Γ by perturbation theory in revPBE+D3, for the relaxed crystal."], "by_quantity": ["birefringence: revPBE+D3, of the electrons alone, at long wavelengths; in size", "refractive index: revPBE+D3, of the electrons alone, at long wavelengths"], "in_general": "Perturbation theory gives the electronic permittivity and, except in most magnets, the Born charges. Where it can't take the ground state's functional, another stands in. Harmonic vibrations give the ions' part. Against measurements, r²SCAN's electronic permittivity was typically 5% off (HSE06's 2%), at worst 31% high or 66% low, and the top frequency 3%. Across 120 crystals, r²SCAN's static permittivity was typically 4% off below 20, and 21% above. Our DFT code gives the electrons' response and force constants. A repeat uses VASP. Our own scripts take slopes where runs give only forces or Berry phases, impose symmetry and sum rules, find the modes, and apply Gonze and Lee's formulas."}, "notes": ["Our DFT code calculated the response to a field and the vibrations at Γ by perturbation theory in revPBE+D3, for the relaxed crystal."], "structure": {"cell": {"a": 6.187, "c": 8.512}, "sites": [["Rb", "3a", 0, 0, 0], ["Cl", "3a", 0, 0, 0.4721], ["O", "9b", 0.1312, 0.8688, 0.4051]], "relaxed_in": "revPBE+D3", "starting_structure": "a measured one from the Crystallography Open Database"}, "values": {"electronic_permittivity": 2.34, "static_permittivity": 5.7, "refractive_index": 1.531, "birefringence": 0.123, "lowest_optical_vibration_at_Γ_in_cm⁻¹": 71, "highest_vibration_at_Γ_without_the_longitudinal_shift_in_cm⁻¹": 896, "highest_vibration_at_Γ_with_the_longitudinal_shift_in_cm⁻¹": 968}, "notes_on_the_results": {"notes": ["Electronic permittivity ε∞, with the ions held: 2.47 in the plane of a and b and 2.10 along c, with a mean of 2.34. Well below the gap and above the vibrations, the mean gives a refractive index of 1.531, and the birefringence is 0.123, with the lower index for a field along c.", "Born charges in e, as means over directions: Rb +1.26, Cl +2.16 (principal values +0.86, +2.80 and +2.80), O −1.14 (principal values −2.06, −0.78 and −0.59). For a shift and a field along c they are +1.16, +0.86 and −0.67.", "Static permittivity, with the ions free and the cell held: 5.86 in the plane of a and b and 5.51 along c, with a mean of 5.74. Of the 3.40 that the ions add to the mean, 1.84 comes from the vibration at 92 cm⁻¹ (kinetic energy 49% Rb, 30% O and 21% Cl) and 1.10 from that at 71 cm⁻¹ (49% Rb, 29% O and 21% Cl). The polar vibrations' mean frequency, weighted by what each adds and taken over inverse squares, is 88 cm⁻¹.", "Optical vibrations at Γ, without the longitudinal shift, in cm⁻¹: 71*, 92* (×2), 108, 132* (×2), 451* (×2), 574*, 890*, 896* (×2). Those marked * are infrared-active. The lowest one's kinetic energy is 49% Rb, 29% O and 21% Cl, and the highest one's 61% O and 39% Cl. With the field that a long polar wave brings, the highest frequency in any direction is 968 cm⁻¹."]}, "run_times": {"this_calculation": ["Our DFT code, revPBE+D3 DFPT Γ-point phonons, permittivity and Born charges with their ground state (5 atoms, 108 k-points, 108-point k-mesh for the density and further k-points of its own for the field's response): 11 s on 4 vCPUs (AMD EPYC)."]}}